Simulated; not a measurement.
{"material": "amorphous SiO₂", "defect": "Ca in place of Si", "method": "These results are calculated by density functional theory, in the hybrid HSE06 unless a key names another functional. The film is modelled by 6 periodic cells, with no surface, which were chosen from 12 for a low energy, a wide gap and few dangling bonds. First the learned potential PET-MAD-S 1.6 quenched them from the melt at about 80 K/ps, with springs to keep hot anions from pairing. r²SCAN then aged each by keeping whichever of over 100 local disturbances lowered it, and r²SCAN+rVV10 relaxed it to zero stress. Plain r²SCAN then relaxed its atoms once more. Each site is a random Si atom of a cell. The film only relaxes about the defect, and isn't melted or annealed with it, so an impurity that was there during growth may be bonded otherwise. Our plane-wave PAW DFT code relaxed each charge at fixed volume and spin, first in r²SCAN (500 eV) from distorted starts and from the neighbouring charges' structures, and then in HSE06 (450 eV) from the best of those, at the k-point (¼, ¼, ¼), with Γ too for the band edges. Spin–orbit coupling and zero-point motion are left out. Charged cells have Kumagai and Oba's correction, and vertical levels that of Gake et al., both in our own code, with the film's dielectric constants from perturbation theory in r²SCAN, at Γ in one to three of its cells.", "known_error": "In our tests, mostly on vacancies, H and main-group guests in oxides and nitrides, a site's thermodynamic level in HSE06 moved by 0.05 eV in VASP at the same structures (root mean square), by 0.2 in a cell four times as large, and by 0.2 with 60% more starts, which moved a mean of six sites by 0.1. Most hardly moved, and a few by 1 eV or more. Those starts moved HSE06's vertical levels by 0.4 eV, and formation energies in both HSE06 and r²SCAN by 0.2, apart from two sites in Si₃N₄. Where we compared them, HSE06's gaps of such cells lay from about 1.5 eV under measured ones (SiO₂ and AlN) to about 1 over (Nb₂O₅), so whether a level near an edge is in a real film's gap isn't settled.", "check_against_measurements": "In HSE06, eleven vertical levels in amorphous oxides were 0.9 eV from measured absorption, photoemission and detrapping energies (root mean square), which misses our bar of 0.6, though an absorption also has the attraction that these leave out. The error in a change was 1.2 eV, against 2.1 for predicting none. HSE06's thermodynamic levels in two silicate glasses failed against redox potentials in melts: under 80% of pairs were in order, and changes were worse than predicting none. A melt compensates each charge and these cells don't, and the errors follow the defect's charge, by about 1 eV for each unit.", "warnings": ["Some of these results are doubtful; see the notes after them."], "definitions": "A level is the Fermi level at which two relaxed charges are equal in energy, whatever barrier lies between them. A vertical level keeps the atoms of its first charge, and has no attraction between electron and hole. Each method's edges are its own highest filled and lowest empty levels of the same cell with nothing added. They can be tail states, and they and the film's own traps can lie on the miscoordinated atoms that a fast quench leaves. U is the level at which a charge gains an electron less that at which it loses one. It is given only at sites where every carrier is on or beside the defect, and the spin on the Ca changes in both steps with no bond between anions made or broken, so its mean needn't be the difference of the mean levels. A carrier counts as spread if under about half of it lies in a sphere of 15 atoms' volume. So small a cell can't hold a shallow, hydrogen-like state. A state with no unpaired electron is spin-restricted. Each method has its own state of each charge, which is the lowest that it found, except that one with a spread carrier has to be 0.7 eV lower to count, and one with a carrier trapped elsewhere 0.5 eV. Charges that weren't tried can be lower, as the film itself can trap further carriers. A bond is any contact within 0.45 Å of the covalent radii's sum that no third atom bridges at over 80°. Formation energies have the Fermi level at the method's own valence edge, and exchange atoms with fcc Ca and Si. They leave out what the glass itself gained, where undoing the defect shows a gain. If the Ca held all the change, its formal valence would be the charge plus 4. An atom's spin or share is that in its Voronoi cell.", "charges_tried": ["0", "−1", "−2"], "site": "2 of 6", "place_angstrom": [2.64, 4.81, 10.9], "bonds_of_the_Si_that_was_there_in_r2scan": "O at 1.60, O at 1.61, O at 1.62, O at 1.63 Å", "the_host_cells_atoms_by_number_of_bonds_in_r2scan": {"O": {"2": 72}, "Si": {"4": 36}}, "structure_before_relaxing_made_from_the_r2scan_host": {"lattice_angstrom": [[11.727, 0.015, -0.007], [0.015, 11.403, 0.171], [-0.007, 0.171, 11.573]], "positions_angstrom": {"O1": [3.82, 2.45, 1.67], "O2": [4.86, 1.62, 11.24], "O3": [5.85, 9.45, 1.54], "O4": [7.17, 10.68, 3.38], "O5": [0.85, 3.22, 7.81], "O6": [8.36, 8.76, 2.03], "O7": [6.43, 3.31, 5.99], "O8": [9.11, 4.17, 11.43], "O9": [11.18, 3.27, 10.03], "O10": [3.22, 9.47, 1.35], "O11": [8.32, 3.77, 4.19], "O12": [1.16, 5.36, 11.24], "O13": [7.91, 1.78, 7.53], "O14": [8.79, 6.46, 0.84], "O15": [11.63, 5.28, 2.88], "O16": [5.78, 6.83, 11.23], "O17": [3.09, 5.37, 9.44], "O18": [7.32, 2.04, 10.7], "O19": [3.64, 5.29, 0.4], "O20": [8.17, 5.28, 6.36], "O21": [9.35, 11.15, 6.89], "O22": [2.46, 0.52, 0.26], "O23": [4.16, 6.84, 4.23], "O24": [1.59, 3.27, 2.78], "O25": [9.71, 1.6, 11.51], "O26": [4.35, 0.02, 2.32], "O27": [10.11, 4.2, 7.78], "O28": [1.82, 3.36, 5.32], "O29": [9.74, 2.1, 5.67], "O30": [3.39, 2.97, 7.4], "O31": [10.5, 1.63, 8.13], "O32": [2.71, 7.66, 7.98], "O33": [7.91, 6.12, 9.99], "O34": [2.26, 5.29, 6.94], "O35": [10.15, 9.5, 11.03], "O36": [11.37, 3.28, 1.02], "O37": [10.45, 6.17, 10.46], "O38": [9.48, 6.71, 3.33], "O39": [6.07, 1.78, 3.05], "O40": [0.41, 8.67, 6.94], "O41": [2.91, 10.07, 10.35], "O42": [8.49, 11.21, 10.05], "O43": [2.39, 10.21, 7.74], "O44": [5.48, 5.63, 2.1], "O45": [10.49, 5.0, 5.21], "O46": [3.56, 0.79, 8.89], "O47": [9.61, 8.83, 5.98], "O48": [8.69, 1.38, 3.32], "O49": [3.83, 4.37, 3.79], "O50": [10.86, 8.05, 1.54], "O51": [5.88, 4.16, 11.47], "O52": [2.65, 8.63, 5.55], "O53": [0.72, 6.24, 8.84], "O54": [0.58, 7.9, 10.9], "O55": [0.8, 9.96, 0.5], "O56": [4.88, 9.89, 8.46], "O57": [7.2, 9.56, 7.13], "O58": [11.51, 7.32, 4.8], "O59": [6.25, 5.4, 4.52], "O60": [7.83, 11.16, 0.94], "O61": [7.63, 8.71, 10.56], "O62": [7.03, 0.81, 5.27], "O63": [10.34, 6.71, 7.13], "O64": [10.8, 2.86, 3.47], "O65": [5.33, 1.24, 7.14], "O66": [3.54, 1.84, 4.09], "O67": [5.32, 2.93, 9.14], "O68": [4.46, 9.29, 3.81], "O69": [5.12, 8.33, 6.26], "O70": [9.31, 9.15, 8.58], "O71": [6.15, 7.63, 8.66], "O72": [2.7, 3.19, 10.94], "Si73": [8.33, 0.85, 11.11], "Si74": [0.28, 6.41, 10.38], "Si75": [0.06, 3.68, 2.53], "Si76": [5.88, 2.74, 10.65], "Si77": [4.47, 9.85, 2.3], "Si78": [10.8, 6.07, 4.03], "Si79": [5.82, 8.86, 7.63], "Si80": [11.47, 8.79, 0.22], "Si81": [9.37, 1.3, 7.03], "Si82": [6.67, 1.8, 6.49], "Si83": [3.46, 10.57, 8.91], "Si84": [10.33, 3.1, 11.4], "Si85": [8.88, 9.63, 10.06], "Si86": [6.84, 7.34, 10.1], "Si87": [11.11, 3.1, 8.43], "Si88": [3.4, 1.83, 0.23], "Si89": [8.82, 9.66, 7.13], "Si90": [2.02, 8.8, 7.04], "Si91": [7.33, 9.98, 1.93], "Si92": [4.92, 5.55, 3.63], "Si93": [2.36, 10.31, 0.25], "Si94": [4.12, 8.26, 4.99], "Si95": [10.93, 7.91, 6.2], "Si96": [4.49, 1.52, 2.82], "Si97": [7.23, 0.81, 3.68], "Si98": [7.3, 4.45, 5.26], "Si99": [9.41, 2.56, 4.17], "Si100": [9.04, 5.75, 11.09], "Si101": [2.69, 3.24, 3.97], "Si102": [2.24, 6.15, 8.3], "Si103": [4.38, 2.0, 8.19], "Si104": [9.36, 7.51, 1.93], "Si105": [5.25, 5.38, 0.51], "Si106": [9.77, 5.28, 6.65], "Si107": [2.07, 3.68, 6.87], "Ca108": [2.64, 4.81, 10.9]}}, "gap_in_hse06_ev": 7.51, "gap_in_r2scan_ev": 6.36, "levels": [{"charges": "0/−1", "above_valence_edge_in_hse06_ev": 4.01, "below_conduction_edge_in_hse06_ev": 3.5, "above_valence_edge_in_r2scan_ev": 2.86, "notes_on_hse06": ["Here the spin changes on the atoms beside the Ca, and hardly on the Ca itself."]}, {"charges": "−1/−2", "above_valence_edge_in_hse06_ev": 3.99, "below_conduction_edge_in_hse06_ev": 3.52, "above_valence_edge_in_r2scan_ev": 3.21, "notes_on_hse06": ["Here the spin changes on the atoms beside the Ca, and hardly on the Ca itself."]}, {"charges": "0/−2", "above_valence_edge_in_hse06_ev": 4.0, "below_conduction_edge_in_hse06_ev": 3.51, "above_valence_edge_in_r2scan_ev": 3.03}], "vertical_levels": [{"from_charge": "−1", "to_charge": "0", "above_valence_edge_in_hse06_ev": 1.1, "below_conduction_edge_in_hse06_ev": 6.41}, {"from_charge": "−1", "to_charge": "−2", "above_valence_edge_in_hse06_ev": 6.4, "below_conduction_edge_in_hse06_ev": 1.11}, {"from_charge": "−2", "to_charge": "−1", "above_valence_edge_in_hse06_ev": 2.41, "below_conduction_edge_in_hse06_ev": 5.11}], "states_in_hse06": [{"charge": "0", "unpaired_electrons": 0, "carriers": "on or beside the defect", "lowest_of_the_charges_tried_at_fermi_levels": "below 4.00 eV", "formation_energy_in_r2scan_ev": 4.86, "bonds_of_the_added_Ca": "O at 2.11, O at 2.16, O at 2.44, O at 2.52, O at 2.52, O at 2.65 Å", "new_bonds_between_anions": ["O17–O19 at 1.44 Å"], "unpaired_electrons_tried_in_either_method": [0, 2], "starts": {"HSE06": 2, "r²SCAN": 23}, "largest_force_ev_per_angstrom": 0.017, "relaxed_positions_of_atoms_that_moved_over_0.15_angstrom": {"O1": [3.5, 2.06, 1.67], "O2": [5.13, 1.58, 11.48], "O5": [0.53, 3.52, 7.67], "O7": [6.33, 3.41, 5.79], "O8": [9.23, 4.21, 11.64], "O10": [3.31, 9.03, 1.42], "O11": [8.26, 3.91, 4.02], "O12": [0.97, 5.86, 12.15], "O13": [7.68, 1.88, 7.48], "O14": [8.94, 6.53, 0.83], "O15": [11.42, 5.21, 2.94], "O16": [6.06, 6.93, 11.25], "O17": [3.97, 5.66, 9.7], "O18": [7.43, 2.2, 10.69], "O19": [3.72, 5.62, -0.47], "O20": [7.99, 5.42, 6.2], "O21": [9.16, 11.28, 6.79], "O22": [2.93, 0.01, 0.2], "O23": [3.92, 6.56, 4.31], "O24": [1.47, 3.33, 2.98], "O26": [4.01, -0.33, 2.71], "O27": [9.79, 4.29, 7.83], "O28": [2.0, 3.54, 5.54], "O29": [9.49, 2.24, 5.63], "O30": [2.89, 2.46, 7.83], "O31": [10.29, 1.76, 8.06], "O32": [2.79, 7.53, 8.11], "O33": [8.12, 6.07, 10.02], "O34": [2.72, 5.04, 7.49], "O35": [10.24, 9.78, 11.03], "O36": [11.54, 3.19, 1.03], "O37": [10.64, 6.03, 10.43], "O38": [9.49, 6.89, 3.35], "O39": [5.76, 1.56, 3.02], "O40": [0.53, 8.49, 7.04], "O41": [3.15, 9.57, 10.35], "O43": [2.51, 10.06, 7.83], "O44": [4.89, 5.65, 1.82], "O45": [10.33, 5.04, 5.25], "O46": [3.91, 0.42, 9.09], "O47": [9.84, 8.98, 5.98], "O48": [8.41, 1.47, 3.29], "O49": [3.82, 4.15, 3.61], "O50": [10.88, 8.2, 1.5], "O52": [2.79, 8.52, 5.66], "O53": [1.31, 5.85, 9.53], "O54": [0.44, 8.02, 10.69], "O55": [0.99, 9.86, 0.49], "O56": [5.03, 9.62, 8.35], "O57": [7.33, 9.36, 6.99], "O59": [6.19, 5.41, 4.13], "O61": [7.83, 8.73, 10.46], "O62": [6.8, 0.84, 5.27], "O64": [10.63, 2.74, 3.4], "O65": [5.08, 1.45, 7.03], "O66": [3.29, 1.72, 4.18], "O67": [5.24, 2.8, 9.21], "O68": [4.7, 8.85, 3.79], "O69": [5.27, 7.96, 6.24], "O70": [9.45, 9.38, 8.54], "O71": [6.42, 7.46, 8.6], "O72": [2.79, 2.71, 10.8], "Si74": [0.44, 6.4, 10.79], "Si75": [-0.08, 3.64, 2.6], "Si77": [4.47, 9.61, 2.39], "Si79": [6.0, 8.61, 7.53], "Si81": [9.15, 1.42, 6.98], "Si82": [6.46, 1.92, 6.42], "Si83": [3.66, 10.26, 8.96], "Si85": [8.99, 9.78, 10.03], "Si86": [7.1, 7.33, 10.06], "Si87": [10.88, 3.23, 8.41], "Si88": [3.53, 1.48, 0.11], "Si90": [2.13, 8.65, 7.14], "Si92": [4.73, 5.46, 3.45], "Si93": [2.59, 9.88, 0.23], "Si94": [4.18, 7.98, 5.03], "Si96": [4.17, 1.24, 2.9], "Si97": [7.01, 0.77, 3.69], "Si98": [7.2, 4.56, 5.06], "Si99": [9.21, 2.6, 4.1], "Si100": [9.24, 5.75, 11.14], "Si101": [2.63, 3.19, 4.13], "Si102": [2.66, 6.06, 8.73], "Si103": [4.25, 1.82, 8.36], "Si105": [5.25, 5.51, 0.24], "Si106": [9.56, 5.36, 6.66], "Si107": [2.04, 3.62, 7.16], "Ca108": [2.28, 4.21, 12.28]}}, {"charge": "−1", "unpaired_electrons": 1, "carriers": "on or beside the defect", "formation_energy_in_r2scan_ev": 7.71, "correction_included_in_hse06_ev": 0.34, "bonds_of_the_added_Ca": "O at 2.11, O at 2.19, O at 2.21, O at 2.48, O at 2.58, O at 2.76 Å", "atoms_with_most_spin": [{"atom": "O19", "spin": 0.55, "from_the_added_atom_angstrom": 2.2, "bonds": "Si at 1.61, Ca at 2.21 Å"}, {"atom": "O17", "spin": 0.4, "from_the_added_atom_angstrom": 2.5, "bonds": "Si at 1.60, Ca at 2.48 Å"}], "unpaired_electrons_tried_in_either_method": [1], "starts": {"HSE06": 3, "r²SCAN": 10}, "largest_force_ev_per_angstrom": 0.017, "relaxed_positions_of_atoms_that_moved_over_0.15_angstrom": {"O1": [3.52, 1.98, 1.74], "O2": [5.11, 1.57, 11.52], "O3": [5.87, 9.61, 1.53], "O5": [0.71, 3.33, 7.71], "O8": [9.3, 4.26, 11.48], "O10": [3.34, 8.99, 1.39], "O12": [0.36, 5.81, 11.77], "O14": [8.93, 6.54, 0.71], "O16": [5.79, 6.97, 11.28], "O17": [3.59, 5.51, 9.65], "O18": [7.4, 2.26, 10.86], "O19": [3.46, 5.65, 0.21], "O21": [9.24, 11.21, 6.79], "O22": [2.93, -0.04, 0.29], "O23": [3.89, 6.51, 4.43], "O24": [1.5, 3.19, 2.97], "O26": [4.03, -0.4, 2.79], "O28": [1.99, 3.5, 5.46], "O30": [3.19, 2.69, 7.7], "O33": [7.78, 5.99, 10.08], "O34": [2.53, 5.21, 7.28], "O35": [10.1, 9.85, 11.1], "O36": [11.57, 3.15, 0.98], "O37": [10.25, 6.26, 9.97], "O39": [5.81, 1.47, 3.03], "O41": [3.09, 9.61, 10.31], "O42": [8.29, 11.31, 10.11], "O44": [5.2, 5.73, 2.05], "O46": [3.78, 0.5, 9.09], "O48": [8.47, 1.43, 3.3], "O49": [3.91, 4.11, 3.66], "O50": [10.88, 8.18, 1.44], "O51": [5.7, 4.26, 11.53], "O52": [2.79, 8.61, 5.61], "O53": [1.04, 5.98, 9.24], "O54": [0.21, 8.14, 10.47], "O55": [0.97, 9.8, 0.46], "O56": [4.96, 9.73, 8.33], "O57": [7.28, 9.4, 7.05], "O60": [7.88, 11.27, 1.05], "O62": [6.89, 0.86, 5.31], "O64": [10.6, 2.86, 3.3], "O66": [3.38, 1.68, 4.23], "O67": [5.3, 2.81, 9.3], "O68": [4.73, 8.74, 3.73], "O69": [5.23, 8.03, 6.25], "O70": [9.36, 9.38, 8.62], "O72": [2.74, 2.51, 10.75], "Si74": [0.06, 6.53, 10.43], "Si76": [5.87, 2.8, 10.82], "Si77": [4.49, 9.57, 2.38], "Si79": [5.92, 8.67, 7.56], "Si80": [11.42, 8.91, 0.1], "Si83": [3.59, 10.34, 8.94], "Si85": [8.85, 9.78, 10.09], "Si88": [3.5, 1.44, 0.2], "Si92": [4.79, 5.45, 3.59], "Si93": [2.58, 9.85, 0.23], "Si94": [4.16, 7.98, 5.03], "Si96": [4.21, 1.17, 2.94], "Si97": [7.08, 0.74, 3.72], "Si99": [9.26, 2.59, 4.11], "Si102": [2.54, 6.13, 8.61], "Si103": [4.34, 1.86, 8.42], "Si105": [5.05, 5.53, 0.42], "Si107": [2.13, 3.67, 7.04], "Ca108": [1.9, 4.41, 11.1]}}, {"charge": "−2", "unpaired_electrons": 0, "lowest_of_the_charges_tried_at_fermi_levels": "above 4.00 eV", "formation_energy_in_r2scan_ev": 10.92, "correction_included_in_hse06_ev": 1.52, "bonds_of_the_added_Ca": "O at 2.11, O at 2.15, O at 2.21, O at 2.24, O at 2.78 Å", "unpaired_electrons_tried_in_either_method": [0], "starts": {"HSE06": 2, "r²SCAN": 9}, "largest_force_ev_per_angstrom": 0.034, "relaxed_positions_of_atoms_that_moved_over_0.15_angstrom": {"O1": [3.59, 2.11, 1.73], "O2": [5.02, 1.53, 11.46], "O3": [5.9, 9.65, 1.5], "O7": [6.47, 3.37, 6.16], "O8": [9.28, 4.26, 11.37], "O10": [3.34, 9.16, 1.29], "O12": [0.33, 5.73, 11.59], "O14": [8.88, 6.52, 0.67], "O16": [5.74, 6.91, 11.4], "O17": [3.47, 5.75, 9.46], "O18": [7.36, 2.2, 10.92], "O19": [3.58, 5.48, 0.9], "O22": [2.69, 0.15, 0.29], "O23": [3.98, 6.6, 4.4], "O26": [4.07, -0.3, 2.69], "O28": [1.95, 3.46, 5.4], "O32": [2.58, 7.75, 7.89], "O33": [7.68, 6.0, 10.05], "O34": [2.35, 5.32, 7.06], "O35": [10.03, 9.78, 11.13], "O36": [11.49, 3.15, 1.02], "O37": [10.15, 6.32, 9.9], "O39": [5.87, 1.53, 3.03], "O40": [0.42, 8.83, 6.73], "O41": [2.94, 9.82, 10.26], "O42": [8.27, 11.28, 10.13], "O44": [5.68, 5.67, 2.27], "O46": [3.63, 0.68, 8.98], "O48": [8.53, 1.47, 3.32], "O49": [3.98, 4.18, 3.74], "O51": [5.74, 4.22, 11.64], "O52": [2.74, 8.75, 5.47], "O53": [0.89, 6.08, 9.02], "O54": [0.18, 8.12, 10.47], "O55": [0.89, 9.79, 0.48], "O59": [6.2, 5.45, 4.72], "O60": [7.96, 11.26, 1.08], "O63": [10.52, 6.71, 7.09], "O64": [10.67, 2.92, 3.39], "O65": [5.37, 1.27, 7.3], "O66": [3.43, 1.74, 4.19], "O67": [5.34, 2.87, 9.33], "O68": [4.71, 8.85, 3.68], "O69": [5.16, 8.18, 6.26], "O70": [9.3, 9.31, 8.65], "O72": [2.73, 2.71, 10.76], "Si74": [-0.01, 6.52, 10.29], "Si76": [5.85, 2.79, 10.87], "Si77": [4.49, 9.66, 2.31], "Si80": [11.38, 8.86, 0.1], "Si85": [8.78, 9.73, 10.12], "Si88": [3.42, 1.58, 0.18], "Si93": [2.48, 10.01, 0.2], "Si94": [4.15, 8.09, 4.99], "Si96": [4.28, 1.26, 2.9], "Si98": [7.3, 4.52, 5.39], "Si100": [9.03, 5.78, 10.91], "Si102": [2.42, 6.23, 8.43], "Si103": [4.39, 1.98, 8.38], "Si105": [5.12, 5.47, 0.71], "Si107": [2.18, 3.73, 6.96], "Ca108": [2.26, 4.78, 11.08]}}], "notes_on_the_results": {"warnings": ["HSE06 often shares a hole between two O in silica, as at five of our six sites of Al there, where spin resonance finds it on one."]}}